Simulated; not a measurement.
{"formula": "HgSiSe3", "space_group": "P-1", "property": "relaxed structure and formation energy", "method": {"name": "r²SCAN+rVV10", "program": "dft", "known_error": "On crystals of molecules or chains in our tests, it missed measured formation enthalpies by 0.07 eV per atom and volumes by 3% on average. Its competing phases and elements may have used any of our builds. Put on one zero, their energies agreed within 0.13 meV per atom in nine of ten, but about one magnetic run in fifty ended in another state."}, "notes": ["The values with spin–orbit coupling rest on a further run, with no atom moved. All the others leave it out.", "The hull is built from a list of measured and predicted phases of these elements, in the same method. Most of those were relaxed by a learned potential and then loosely by DFT, which in a few left the potential's cell as it was.", "A label such as Se1 counts that element's sites, in the structure's order.", "Our list of phases has no other structure of this formula, so none was compared.", "The gap in r²SCAN+rVV10 is typically 20 to 30% too narrow, by our tests."], "values": {"formation_energy_eV_per_atom": -0.379, "energy_above_hull_meV_per_atom": 31, "cohesive_energy_eV_per_atom": 3.11, "band_gap_eV": 1.65, "gap_is_direct": false, "least_direct_gap_eV": 1.7, "density_g_per_cm3": 5.76, "volume_Å3_per_atom": 26.84, "magnetic_order": "none", "formation_energy_with_spin_orbit_eV_per_atom": -0.38, "band_gap_with_spin_orbit_eV": 1.65, "least_direct_gap_with_spin_orbit_eV": 1.7, "dimensions_of_bonding": 1, "is_polar": false, "nearest_neighbours_Å": {"Si–Se": 2.28, "Hg–Se": 2.51}, "neighbours": {"Hg": "4 Se (2 at 2.51 to 2.52 and 2 at 3.09 to 3.11 Å, the nearest two 163° apart) [HgSe₄, with angles of 73 to 163°]", "Si": "4 Se (1 at 2.28, 1 at 2.29 and 2 at 2.30 Å) [SiSe₄ tetrahedron, angles 100 to 115°]", "Se1": "1 Si at 2.28 Å and 2 Hg at 2.51 and 3.09 Å", "Se2": "2 Si at 2.30 Å (80° apart)", "Se3": "1 Si at 2.29 Å and 2 Hg at 2.52 and 3.11 Å"}, "shortest_distances_of_other_pairs_Å": {"Si–Si": 2.97, "Hg–Si": 3.57, "Hg–Hg": 3.74}, "lowest_mixture_of_other_formulas": [{"formula": "Hg2SiSe4", "space_group": "I-4", "share_of_atoms": 0.7, "formation_energy_eV_per_atom": -0.37, "structure_is_by_analogy": true}, {"formula": "SiSe2", "space_group": "P2_1/c", "share_of_atoms": 0.3, "formation_energy_eV_per_atom": -0.504, "structure_is_by_analogy": true}], "energy_above_that_mixture_meV_per_atom": 31}, "structure": {"cell": {"a": 6.341, "b": 6.575, "c": 7.566, "alpha": 100.86, "beta": 89.78, "gamma": 119.39}, "sites": [["Hg", "2i", 0.1869, 0.3912, 0.3663], ["Si", "2i", 0.4182, 0.8236, 0.8251], ["Se", "2i", 0.0674, 0.4634, 0.7613], ["Se", "2i", 0.363, 0.1467, 0.9202], ["Se", "2i", 0.3677, 0.14, 0.4226]], "relaxed_in": "r²SCAN+rVV10", "before_relaxation": {"source": "a calculated one from the Alexandria database", "space_group": "P-1", "cell": {"a": 6.453, "b": 7.161, "c": 8.172, "alpha": 107.49, "beta": 91.63, "gamma": 115.78}, "sites": [["Hg", "2i", 0.1918, 0.3923, 0.378], ["Si", "2i", 0.4156, 0.8229, 0.827], ["Se", "2i", 0.0777, 0.4912, 0.7536], ["Se", "2i", 0.3546, 0.1302, 0.9266], ["Se", "2i", 0.3903, 0.1575, 0.4053]]}}, "notes_on_the_results": {"notes": ["DFT reaches this structure both by itself and after a learned potential has taken the relaxation's first steps. No distortion of lower symmetry was looked for, except any that an order of spins or orbitals brings, so the crystal may be unstable against one.", "Through its 4 Se, Hg shares edges with 2 Hg and 1 Si, and corners with 2 Si. Through its 4 Se, Si shares edges with 1 Hg and 1 Si, and corners with 2 Hg.", "The strongest bonds, judged by their lengths, form chains, and the shortest contact between those is Hg–Se at 3.09 Å.", "The formation energy is relative to solid Hg, diamond Si and trigonal Se.", "The SiSe₂ in the mixture lies 15 meV per atom below a measured form, which is in space group Ibam (COD 2107125).", "No moments survive from a start with parallel spins.", "The band gap is indirect, from a point near k = (0.29, −0.57, 0.02) to a point near k = (0.04, −0.48, 0.17). At their nearest, the two edges' k-points lie 0.28 Å⁻¹ apart. The least direct gap lies at a point near k = (−0.14, 0.5, 0.01). Here k is in the reciprocal axes of the conventional cell."]}, "run_times": {"relaxation_and_ground_state": ["The learned potential PET-MAD, first guess at the structure, which DFT may not use (10 atoms): 14 s on 4 vCPUs (AMD EPYC).", "r²SCAN+rVV10 single point, 2 runs (10 atoms, 48 k-points, spin-polarised): 6 to 9 s each on 16 vCPUs.", "r²SCAN+rVV10 single point (10 atoms, 3×3×3 k-mesh): 6 s on 4 vCPUs (AMD EPYC).", "r²SCAN+rVV10 relaxation, 5 runs (10 atoms): from 6 s (3×3×3 k-mesh, 7 steps) to 18 s (168 k-points, 2 steps) on 16 vCPUs, summing to 51 s.", "r²SCAN+rVV10 single point with band energies, 2 runs (10 atoms, 48 k-points): 7 s (bands at 87 k-points) and 23 s (bands at 181 k-points) on 16 vCPUs.", "r²SCAN+rVV10 single point with band energies, 2 runs (10 atoms, 48 k-points, bands at 15 k-points): 8 to 11 s each on 4 vCPUs (AMD EPYC).", "r²SCAN+rVV10+SOC single point with band energies (10 atoms, 3×3×3 k-mesh, bands at 16 k-points): 20 s on 16 vCPUs (Intel Xeon).", "Together these used 34 vCPU-minutes."]}}